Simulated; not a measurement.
{"formula": "Ho10Mn13C18", "space_group": "I-43m", "property": "orbital make-up of the electronic states", "method": {"name": "r²SCAN, with Löwdin's projections of the states", "program": "our DFT code", "known_error": "In our tests on 61 crystals, our DFT code and VASP agreed within 0.05 eV on a centre and 1 point on a share nine times in ten, but another choice of orbitals often changes a share by 10 to 60% of itself, and typically moves a centre by 0.1 eV, or by 0.3 for an early metal's d and 0.7 for a metal's p."}, "notes": ["Our DFT code projects the states on free atoms' orbitals, made orthogonal by Löwdin's method, and our own script averages over energy, so counts and shares are approximate.", "A shell's centre is the mean energy of the middle 80% of its filled states, over all its element's atoms, and its marks are the means around their 10% and 90% points. Its count includes its share of the bonds, so a formally empty shell has one too.", "Energies are from the Fermi level, and states are counted down to −12 eV, or −17 for Ho 5d and C 2p. A shell may have gaps between its marks, so its centre is a mean and needn't be a level. Weight in a distant band can pull a mark far out, and the centre too.", "Densities of states are of both spins, and are converged to about 5%, except beside narrow peaks and in dips. Those at the Fermi level are averaged over about 0.1 eV, so beside a steep edge they take in its tail.", "The rest of the states lies in shells that aren't named, such as most elements' outer s, or in no orbital, as between the atoms. Most metals' empty p shells aren't projected on, so their neighbours' counts and shares take in part of that weight.", "The d shell of Ho is wide enough to take in part of the neighbours' states, so its weight in the filled states and at the Fermi level can be too high.", "The remaining notes are on the crystal's structure and ground state.", "Ho is calculated as trivalent, with its 4f electrons held in the core, so their moment and levels are left out. Its PAW file is pslibrary's, regenerated with an added f projector that was set by agreement with VASP.", "A non-collinear magnetic order, of which none was calculated, may be lower.", "r²SCAN can give a metal moments that are too large, or that the real one lacks, and can choose the wrong order."], "caution": "The crystal's structure or ground state is in some doubt; see the notes after the results.", "structure": {"cell": {"a": 10.107}, "sites": [["Ho", "8c", 0.2053, 0.2053, 0.2053], ["Ho", "12d", 0.25, 0.5, 0], ["Mn", "2a", 0, 0, 0], ["Mn", "24g", 0.0783, 0.0783, 0.7377], ["C", "12e", 0.4315, 0, 0], ["C", "24g", 0.2418, 0.2418, 0.4616]], "relaxed_in": "r²SCAN", "starting_structure": "a calculated one from the Materials Project"}, "values": {"filled_shells": {"Ho 5d": {"electrons_per_atom": 2.1, "centre_eV": null, "lower_mark_eV": null, "upper_mark_eV": -0.8}, "Mn 3d": {"electrons_per_atom": 5.7, "centre_eV": -2.89, "lower_mark_eV": -5.3, "upper_mark_eV": -0.9}, "C 2p": {"electrons_per_atom": 3.3, "centre_eV": -3.94, "lower_mark_eV": -6.7, "upper_mark_eV": -1.5}}, "states_at_the_fermi_level_per_eV_per_atom": 0.11, "mean_states_per_eV_per_atom_in_ranges_from_the_fermi_level": {"−1.5 to 0 eV": 0.42, "−0.3 to 0 eV": 0.21, "0 to 0.3 eV": 0.29, "0 to 1.5 eV": 0.52}, "shares_at_the_fermi_level_percent": {"Mn 3d": 60, "C 2p": 19, "Ho 5d": 16, "the rest": 5}, "states_at_the_fermi_level_per_eV_per_atom_of_its_element": {"Ho 5d": 0.074, "Mn 3d": 0.21, "C 2p": 0.047}}, "ground_state": {"method": "r²SCAN", "program": "our DFT code", "energy_above_hull_meV_per_atom": 0, "magnetic_order_without_4f_moments": "ferrimagnetic", "kind_of_order_is_decided_in_this_method": false}, "notes_on_the_results": {"notes": ["Part of Ho 5d lies far down, among the s bands, which pull its lower mark down to −10.7 eV, and can pull its centre too, which comes out at −3.87 eV, so neither is given as a value.", "Within 1.5 eV of the Fermi level the density of states, per eV and atom and averaged over about 0.1 eV, is highest (0.66) at +1.25 eV. Within 1.5 eV of the Fermi level it is lowest (0.11) at the Fermi level.", "The remaining notes are on the crystal's structure and ground state.", "The magnetic order is undecided, since the lowest states are too close to rank with confidence.", "In its magnetic order, a distortion shifts atoms by up to 0.05 Å, which is averaged out in the structure that is given."]}, "run_times": {"this_property": ["Our DFT code, r²SCAN single point with density of states (41 atoms, 5×5×5 k-mesh, 9×9×9 k-mesh for the density of states, spin-polarised): 20 min on 16 vCPUs (AMD EPYC)."]}}